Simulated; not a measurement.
{"formula": "Bi", "space_group": "R-3m", "property": "the elastic constants, and the bulk, shear and Young's moduli", "method": {"name": "small strains, starting from the crystal as relaxed in PBE", "program": "our DFT code", "run_in": "PBE", "as_run": ["Our DFT code strained the relaxed crystal, in PBE."], "by_quantity": ["bulk modulus: PBE, Hill's mean"], "in_general": "The cell is strained slightly along each independent direction, its atoms are relaxed, and the elastic constants are read from the stresses, in the ground state's own method and magnetic order. The moduli are Hill's means for a dense polycrystal at 0 K. They say how a perfect crystal gives at first, and nothing of when it yields or breaks. Our DFT code, VASP or ABINIT gives the forces and stresses, and our own scripts fit the constants to them. Outside our DFT code they also relax the atoms, and they correct VASP's stress for its cutoff."}, "notes": ["Our DFT code strained the relaxed crystal, in PBE."], "caution": "Some of these results are doubtful; see the notes after them.", "structure": {"cell": {"a": 4.581, "c": 12.189}, "sites": [["Bi", "6c", 0, 0, 0.2335]], "relaxed_in": "PBE", "starting_structure": "a measured one from the Crystallography Open Database"}, "values": {"bulk_modulus_in_GPa": 29, "shear_modulus_in_GPa": 13, "Young's_modulus_in_GPa": 34}, "notes_on_the_results": {"notes": ["Elastic constants in GPa (atoms relaxed under strains of about 2%, x along a and y in the plane of a and b): C₁₁ = 67.3, C₁₂ = 22.8, C₁₃ = 19.6, C₃₃ = 28.5, C₄₄ = 9.8, C₁₄ = −6.3.", "A polycrystal, by Hill's mean: bulk modulus 29.1 GPa, shear modulus 12.9 GPa, Young's modulus 33.7 GPa, Poisson's ratio 0.31. The crystal is so anisotropic that the mean is only a rough guide, since Reuss's and Voigt's bounds put the shear modulus between 10.7 and 15.1 GPa."]}, "run_times": {"this_calculation": ["Our DFT code, PBE relaxation in a fixed cell for the elastic constants, 4 runs (2 atoms, 18×18×18 k-mesh, 4 steps): 22 to 49 s each on 16 vCPUs, summing to 2.3 min."]}}